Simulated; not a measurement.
{"material": "β-Al₁.₂₅In₀.₂₅Ga₀.₅O₃/β-Al₀.₇₅Ga₁.₂₅O₃ on β-Al₀.₇₅Ga₁.₂₅O₃(001)", "family": "junctions of β-Ga₂O₃'s alloys", "design": {"substrate": "beta-Al0.75Ga1.25O3", "face": "001", "first": "beta-Al1.25In0.25Ga0.5O3", "second": "beta-Al0.75Ga1.25O3"}, "junction": "β-Al₁.₂₅In₀.₂₅Ga₀.₅O₃/β-Al₀.₇₅Ga₁.₂₅O₃ on β-Al₀.₇₅Ga₁.₂₅O₃(001)", "structure": "β-gallia", "substrate": "β-Al₀.₇₅Ga₁.₂₅O₃", "face": "(001)", "method": {"program": "dft", "version": "0.2.0 for most permittivities and relaxations of superlattices", "settings": "PAW at 520 eV. Each layer is relaxed in r²SCAN as a strained bulk crystal. Its band edges are those of a dielectric-dependent hybrid, which is PBE0 with its share of exact exchange set once to the inverse of the layer's electronic permittivity in r²SCAN. r²SCAN adds the shifts from a finer k-mesh and from spin–orbit coupling. The potentials at the atoms of an r²SCAN superlattice line up the two layers, whose middles are held while the interfaces relax, and the barriers are the mean of its two interfaces'."}, "check_against_measurements": {"summary": "The barrier for electrons was compared with 10 measured junctions of β-(Al,Ga)₂O₃ on β-Ga₂O₃ (Bhuiyan et al., 2020, 2021 and 2023; Wakabayashi et al., 2018), each a valence offset from photoemission plus measured gaps, with up to 52% Al, which was rounded to eighths. Its mean error was 0.07 eV in a value and 0.12 eV in a change between two junctions, but nine of the ten come from one laboratory and are uncertain by 0.15 to 0.2 eV, and four are on (100), which isn't offered here since its calculated value depends by up to 0.2 eV on where the alloy's cell is cut. The barrier for holes, on which the type of alignment rests, failed its check, and the face's effect, alloys with In or more Al, other substrates and the gaps are unchecked.", "properties": {"barrier for electrons": {"bar": "met", "least_change_taken_as_resolved": "0.2 eV"}}, "failed": {"barrier for holes": "an error in a change of 0.133 eV, against a bar of 0.06 and 0.125 for predicting no change"}}, "warnings": "An alloy is one small ordered cell, the interfaces are undoped, and the atoms don't vibrate. Whether a layer could be grown, or would relax its strain, separate or take another structure, is untested.", "definitions": "The barrier for electrons is the second layer's conduction edge less the first's, and that for holes is the first's valence edge less the second's. Of the four methods, the last is the result, and the only one that the check against measurements speaks of. The substrate only sets the lattice in the plane. Strain is positive under tension, against a lattice that in an alloy is interpolated linearly between calculated ones.", "barriers_from_the_first_layer_into_the_second_eV": {"r²SCAN": {"electrons": 0.015, "holes": -0.02}, "HSE06": {"electrons": 0.065, "holes": -0.034}, "dielectric-dependent hybrid": {"electrons": 0.026, "holes": -0.129}, "that hybrid with spin–orbit coupling": {"electrons": 0.025, "holes": -0.129}}, "calculated_alignment": "between straddling and staggered, as one barrier is under 0.1 eV", "layers": [{"material": "β-Al₁.₂₅In₀.₂₅Ga₀.₅O₃", "is_an_ordered_model_of_an_alloy": true, "strains_along_the_cell_vectors_in_the_plane_percent": [-0.58, -0.47], "principal_strains_in_the_plane_percent": [-0.58, -0.47], "strain_along_the_growth_percent": 0.56, "mean_bonds_A": {"In–O": 2.123, "Al–O": 1.946, "Al–O in tetrahedra": 1.78, "Ga–O in tetrahedra": 1.834}, "electronic_permittivity_r2scan": 3.31, "share_of_exact_exchange": 0.303, "orbitals_of_the_edges_r2scan": {"valence": {"O 2p": 0.977, "Al 3p": 0.013}, "conduction": {"O 2s": 0.278, "O 2p": 0.116, "In 5s": 0.181, "In 5p": 0.008, "Al 3s": 0.15, "Al 3p": 0.015, "Ga 4s": 0.249}}, "gap_eV": {"r²SCAN": 3.662, "HSE06": 4.759, "dielectric-dependent hybrid": 6.039, "that hybrid with spin–orbit coupling": 6.04}, "structure_before_relaxing_A": {"symbols": ["O", "O", "O", "O", "O", "O", "O", "O", "O", "O", "O", "O", "In", "Al", "Al", "Al", "Al", "Ga", "Al", "Ga"], "cell": [[12.086, 0.0, 0.0], [0.0, 2.991, 0.0], [-1.342277, 0.0, 5.602618]], "positions": [[1.846539, 0.0, 0.616288], [7.889539, 1.4955, 0.616288], [5.649691, 0.0, 1.439873], [11.692691, 1.4955, 1.439873], [9.408547, 0.0, 2.448344], [3.365547, 1.4955, 2.448344], [1.335176, 0.0, 3.154274], [7.378176, 1.4955, 3.154274], [5.094032, 0.0, 4.162745], [-0.948968, 1.4955, 4.162745], [8.897183, 0.0, 4.98633], [2.854183, 1.4955, 4.98633], [7.555285, 0.0, 1.759222], [1.512285, 1.4955, 1.759222], [3.188438, 0.0, 3.843396], [9.231438, 1.4955, 3.843396], [10.723093, 0.0, 1.148537], [4.680093, 1.4955, 1.148537], [0.020629, 0.0, 4.454081], [6.063629, 1.4955, 4.454081]]}, "structure_after_relaxing_A": {"symbols": ["O", "O", "O", "O", "O", "O", "O", "O", "O", "O", "O", "O", "In", "Al", "Al", "Al", "Al", "Ga", "Al", "Ga"], "cell": [[12.086, 0.0, 0.0], [0.0, 2.991, 0.0], [-1.334232, 0.0, 5.616496]], "positions": [[1.785885, -0.0, 0.63558], [7.993934, 1.4955, 0.449103], [5.49086, -0.0, 1.346737], [11.717367, 1.4955, 1.471201], [9.617662, 0.0, 2.566293], [3.237276, 1.4955, 2.428794], [1.284891, -0.0, 3.163929], [7.50134, 1.4955, 3.347318], [4.959772, -0.0, 4.06965], [-0.833169, 1.4955, 4.250623], [9.132419, 0.0, 5.08819], [2.785702, 1.4955, 4.872106], [7.564361, 0.0, 1.802858], [1.440083, 1.4955, 1.780539], [3.102613, -0.0, 3.75643], [9.403315, 1.4955, 3.968202], [10.814725, 0.0, 1.210953], [4.481242, 1.4955, 1.043054], [0.063885, 0.0, 4.51081], [5.973512, 1.4955, 4.402587]]}}, {"material": "β-Al₀.₇₅Ga₁.₂₅O₃", "is_an_ordered_model_of_an_alloy": true, "strains_along_the_cell_vectors_in_the_plane_percent": [0.0, 0.0], "principal_strains_in_the_plane_percent": [-0.0, 0.0], "strain_along_the_growth_percent": -0.12, "mean_bonds_A": {"Al–O": 1.936, "Ga–O": 1.987, "Ga–O in tetrahedra": 1.843}, "electronic_permittivity_r2scan": 3.45, "share_of_exact_exchange": 0.29, "orbitals_of_the_edges_r2scan": {"valence": {"O 2p": 0.98, "Ga 4p": 0.008}, "conduction": {"O 2s": 0.309, "O 2p": 0.052, "Al 3s": 0.131, "Ga 4s": 0.496, "Ga 4p": 0.011}}, "gap_eV": {"r²SCAN": 3.657, "HSE06": 4.79, "dielectric-dependent hybrid": 5.936, "that hybrid with spin–orbit coupling": 5.937}, "structure_before_relaxing_A": {"symbols": ["O", "O", "O", "O", "O", "O", "O", "O", "O", "O", "O", "O", "Al", "Al", "Al", "Ga", "Ga", "Ga", "Ga", "Ga"], "cell": [[12.086, 0.0, 0.0], [0.0, 2.991, 0.0], [-1.378429, 0.0, 5.569971]], "positions": [[1.842563, 0.0, 0.612697], [7.885563, 1.4955, 0.612697], [5.6404, 0.0, 1.431483], [11.6834, 1.4955, 1.431483], [9.392749, 0.0, 2.434077], [3.349749, 1.4955, 2.434077], [1.314823, 0.0, 3.135894], [7.357823, 1.4955, 3.135894], [5.067172, 0.0, 4.138489], [-0.975828, 1.4955, 4.138489], [8.865009, 0.0, 4.957274], [2.822009, 1.4955, 4.957274], [7.543933, 0.0, 1.748971], [1.500933, 1.4955, 1.748971], [3.163638, 0.0, 3.821], [9.206638, 1.4955, 3.821], [10.715682, 0.0, 1.141844], [4.672682, 1.4955, 1.141844], [-0.008111, 0.0, 4.428127], [6.034889, 1.4955, 4.428127]]}, "structure_after_relaxing_A": {"symbols": ["O", "O", "O", "O", "O", "O", "O", "O", "O", "O", "O", "O", "Al", "Al", "Al", "Ga", "Ga", "Ga", "Ga", "Ga"], "cell": [[12.086, 0.0, 0.0], [0.0, 2.991, 0.0], [-1.407807, 0.0, 5.5634]], "positions": [[1.835889, -0.0, 0.670861], [7.821627, 1.4955, 0.634397], [5.668664, 0.0, 1.426288], [11.758487, 1.4955, 1.457143], [9.334858, -0.0, 2.393443], [3.313077, 1.4955, 2.437972], [1.347938, 0.0, 3.127194], [7.315649, 1.4955, 3.090827], [4.972767, -0.0, 4.112704], [-0.989107, 1.4955, 4.137924], [8.827507, -0.0, 4.968665], [2.811166, 1.4955, 4.903993], [7.50264, 0.0, 1.741779], [1.508095, 1.4955, 1.780607], [3.153061, 0.0, 3.79119], [9.191885, 1.4955, 3.804368], [10.735992, 0.0, 1.164483], [4.650844, 1.4955, 1.124134], [0.026478, 0.0, 4.449962], [5.99441, 1.4955, 4.41607]]}}], "superlattice": {"thicknesses_A": {"β-Al₀.₇₅Ga₁.₂₅O₃": 13.9, "β-Al₁.₂₅In₀.₂₅Ga₀.₅O₃": 14.0}, "atoms_held": [1, 4, 7, 10, 13, 16, 19, 21, 23, 25, 26, 28, 31, 34, 37, 39, 41, 44, 46, 48, 51, 53, 54, 56, 58, 60, 63, 66, 69, 72, 75, 78, 80, 82, 85, 88, 91, 93, 95, 98], "structure_before_relaxing_A": {"symbols": ["O", "O", "O", "O", "O", "O", "O", "O", "O", "O", "O", "O", "O", "O", "O", "O", "O", "O", "O", "O", "O", "O", "O", "O", "O", "O", "O", "O", "O", "O", "Al", "Al", "Al", "Al", "Al", "Al", "Al", "Al", "Ga", "Ga", "Ga", "Ga", "Ga", "Ga", "Ga", "Ga", "Ga", "Ga", "Ga", "Ga", "O", "O", "O", "O", "O", "O", "O", "O", "O", "O", "O", "O", "O", "O", "O", "O", "O", "O", "O", "O", "O", "O", "O", "O", "O", "O", "O", "O", "O", "O", "In", "In", "Al", "Al", "Al", "Al", "Al", "Al", "Al", "Al", "Al", "Al", "Ga", "Ga", "Al", "Al", "Al", "Ga", "Ga", "Ga"], "cell": [[12.086, 0.0, 0.0], [0.0, 2.991, 0.0], [5.230902, 0.0, 27.94974]], "positions": [[1.835889, 0.0, 0.670861], [12.514082, 0.0, 6.234261], [11.106275, 0.0, 11.797661], [7.821627, 1.4955, 0.634397], [6.41382, 1.4955, 6.197797], [5.006013, 1.4955, 11.761197], [5.668664, 0.0, 1.426288], [4.260857, 0.0, 6.989688], [2.85305, 0.0, 12.553088], [11.758487, 1.4955, 1.457143], [10.35068, 1.4955, 7.020543], [8.942873, 1.4955, 12.583943], [9.334858, 0.0, 2.393443], [7.927051, 0.0, 7.956843], [6.519244, 0.0, 13.520243], [3.313077, 1.4955, 2.437972], [1.90527, 1.4955, 8.001372], [12.583463, 1.4955, 13.564772], [1.347938, 0.0, 3.127194], [12.026131, 0.0, 8.690594], [7.315649, 1.4955, 3.090827], [5.907842, 1.4955, 8.654227], [4.972767, 0.0, 4.112704], [3.56496, 0.0, 9.676104], [11.096893, 1.4955, 4.137924], [9.689086, 1.4955, 9.701324], [8.827507, 0.0, 4.968665], [7.4197, 0.0, 10.532065], [2.811166, 1.4955, 4.903993], [13.489359, 1.4955, 10.467393], [7.50264, 0.0, 1.741779], [6.094833, 0.0, 7.305179], [4.687026, 0.0, 12.868579], [1.508095, 1.4955, 1.780607], [12.186288, 1.4955, 7.344007], [10.778481, 1.4955, 12.907407], [3.153061, 0.0, 3.79119], [13.831254, 0.0, 9.35459], [9.191885, 1.4955, 3.804368], [7.784078, 1.4955, 9.367768], [10.735992, 0.0, 1.164483], [9.328185, 0.0, 6.727883], [7.920378, 0.0, 12.291283], [4.650844, 1.4955, 1.124134], [3.243037, 1.4955, 6.687534], [13.92123, 1.4955, 12.250934], [12.112478, 0.0, 4.449962], [10.704671, 0.0, 10.013362], [5.99441, 1.4955, 4.41607], [4.586603, 1.4955, 9.97947], [9.685252, 0.0, 17.352328], [8.35102, 0.0, 22.968824], [3.807301, 1.4955, 17.165851], [14.559069, 1.4955, 22.782347], [13.390227, 0.0, 18.063485], [12.055995, 0.0, 23.679981], [7.530734, 1.4955, 18.187949], [6.196502, 1.4955, 23.804445], [5.431029, 0.0, 19.283041], [16.182797, 0.0, 24.899537], [11.136643, 1.4955, 19.145542], [9.802411, 1.4955, 24.762038], [10.51849, 0.0, 14.264181], [9.184258, 0.0, 19.880677], [7.850026, 0.0, 25.497173], [4.648939, 1.4955, 14.44757], [15.400707, 1.4955, 20.064066], [14.066475, 1.4955, 25.680562], [14.193371, 0.0, 15.169902], [12.859139, 0.0, 20.786398], [11.524907, 0.0, 26.402894], [8.40043, 1.4955, 15.350875], [7.066198, 1.4955, 20.967371], [5.731966, 1.4955, 26.583867], [6.280018, 0.0, 16.188442], [4.945786, 0.0, 21.804938], [15.697554, 0.0, 27.421434], [12.019301, 1.4955, 15.972358], [10.685069, 1.4955, 21.588854], [9.350837, 1.4955, 27.20535], [15.463728, 0.0, 18.519606], [14.129496, 0.0, 24.136102], [9.33945, 1.4955, 18.497287], [8.005218, 1.4955, 24.113783], [12.336212, 0.0, 14.856682], [11.00198, 0.0, 20.473178], [9.667748, 0.0, 26.089674], [6.550914, 1.4955, 15.068454], [5.216682, 1.4955, 20.68495], [15.96845, 1.4955, 26.301446], [6.628092, 0.0, 17.927701], [5.29386, 0.0, 23.544197], [12.380609, 1.4955, 17.759802], [11.046377, 1.4955, 23.376298], [9.297484, 0.0, 15.611062], [7.963252, 0.0, 21.227558], [6.62902, 0.0, 26.844054], [3.121111, 1.4955, 15.502839], [13.872879, 1.4955, 21.119335], [12.538647, 1.4955, 26.735831]]}, "structure_after_relaxing_A": {"symbols": ["O", "O", "O", "O", "O", "O", "O", "O", "O", "O", "O", "O", "O", "O", "O", "O", "O", "O", "O", "O", "O", "O", "O", "O", "O", "O", "O", "O", "O", "O", "Al", "Al", "Al", "Al", "Al", "Al", "Al", "Al", "Ga", "Ga", "Ga", "Ga", "Ga", "Ga", "Ga", "Ga", "Ga", "Ga", "Ga", "Ga", "O", "O", "O", "O", "O", "O", "O", "O", "O", "O", "O", "O", "O", "O", "O", "O", "O", "O", "O", "O", "O", "O", "O", "O", "O", "O", "O", "O", "O", "O", "In", "In", "Al", "Al", "Al", "Al", "Al", "Al", "Al", "Al", "Al", "Al", "Ga", "Ga", "Al", "Al", "Al", "Ga", "Ga", "Ga"], "cell": [[12.086, 0.0, 0.0], [0.0, 2.991, 0.0], [5.230902, 0.0, 27.94974]], "positions": [[1.800076, 0.0, 0.609688], [12.514082, 0.0, 6.234261], [11.081301, 0.0, 11.811118], [7.806791, 1.4955, 0.646761], [6.41382, 1.4955, 6.197797], [5.053418, 1.4955, 11.789243], [5.663198, 0.0, 1.397125], [4.260857, 0.0, 6.989688], [2.89768, 0.0, 12.594598], [11.753804, 1.4955, 1.500544], [10.35068, 1.4955, 7.020543], [8.922308, 1.4955, 12.573914], [9.330994, 0.0, 2.387003], [7.927051, 0.0, 7.956843], [6.576727, 0.0, 13.631794], [3.304367, 1.4955, 2.413769], [1.90527, 1.4955, 8.001372], [12.567695, 1.4955, 13.549053], [1.350019, 0.0, 3.120407], [12.026131, 0.0, 8.690594], [7.312267, 1.4955, 3.09274], [5.907842, 1.4955, 8.654227], [4.97146, 0.0, 4.098947], [3.56496, 0.0, 9.676104], [11.09262, 1.4955, 4.1538], [9.689086, 1.4955, 9.701324], [8.827507, 0.0, 4.968665], [7.412188, 0.0, 10.538849], [2.811166, 1.4955, 4.903993], [13.504986, 1.4955, 10.482281], [7.495013, 0.0, 1.758705], [6.094833, 0.0, 7.305179], [4.763563, 0.0, 12.923914], [1.50384, 1.4955, 1.745541], [12.186288, 1.4955, 7.344007], [10.741537, 1.4955, 12.919517], [3.142727, 0.0, 3.783478], [13.831254, 0.0, 9.35459], [9.198151, 1.4955, 3.804563], [7.784078, 1.4955, 9.367768], [10.74901, 0.0, 1.166465], [9.328185, 0.0, 6.727883], [7.899511, 0.0, 12.309045], [4.637892, 1.4955, 1.101872], [3.243037, 1.4955, 6.687534], [13.948847, 1.4955, 12.265051], [12.112478, 0.0, 4.449962], [10.700899, 0.0, 10.022515], [5.99441, 1.4955, 4.41607], [4.595854, 1.4955, 10.000712], [9.659401, 0.0, 17.332436], [8.35102, 0.0, 22.968824], [3.83386, 1.4955, 17.15338], [14.559069, 1.4955, 22.782347], [13.390227, 0.0, 18.063485], [12.048758, 0.0, 23.665691], [7.530734, 1.4955, 18.187949], [6.201599, 1.4955, 23.820368], [5.431029, 0.0, 19.283041], [16.168343, 0.0, 24.872519], [11.136643, 1.4955, 19.145542], [9.818624, 1.4955, 24.782374], [10.556992, 0.0, 14.287743], [9.184258, 0.0, 19.880677], [7.875398, 0.0, 25.524535], [4.615767, 1.4955, 14.276481], [15.400707, 1.4955, 20.064066], [14.050704, 1.4955, 25.695514], [14.221911, 0.0, 15.222772], [12.859139, 0.0, 20.786398], [11.580618, 0.0, 26.424369], [8.352062, 1.4955, 15.290316], [7.066198, 1.4955, 20.967371], [5.713457, 1.4955, 26.576677], [6.233223, 0.0, 16.167334], [4.945786, 0.0, 21.804938], [15.636681, 0.0, 27.327368], [12.033569, 1.4955, 15.983555], [10.685069, 1.4955, 21.588854], [9.438358, 1.4955, 27.262804], [15.463728, 0.0, 18.519606], [14.096242, 0.0, 24.140174], [9.33945, 1.4955, 18.497287], [8.022457, 1.4955, 24.127816], [12.385497, 0.0, 14.889776], [11.00198, 0.0, 20.473178], [9.713243, 0.0, 26.132317], [6.464898, 1.4955, 15.029041], [5.216682, 1.4955, 20.68495], [15.95817, 1.4955, 26.235767], [6.618622, 0.0, 17.91486], [5.29386, 0.0, 23.544197], [12.389125, 1.4955, 17.764832], [11.046377, 1.4955, 23.376298], [9.269835, 0.0, 15.587345], [7.963252, 0.0, 21.227558], [6.623594, 0.0, 26.833672], [3.178249, 1.4955, 15.463458], [13.872879, 1.4955, 21.119335], [12.571779, 1.4955, 26.839295]]}}, "run_times": ["r²SCAN relaxation of a strained layer in the DFT code, 2 runs (20 atoms): 29 to 31 s each on 16 vCPUs (AMD EPYC).", "r²SCAN bands and permittivity of a strained layer in the DFT code, 2 runs (20 atoms): 77 to 136 s each on 16 vCPUs (AMD EPYC, Intel Xeon).", "r²SCAN, HSE06, dielectric-dependent hybrid and spin–orbit levels of a strained layer in the DFT code, 2 runs (20 atoms): 73 to 105 s each on 16 vCPUs (AMD EPYC, Intel Xeon).", "r²SCAN relaxation of the superlattice (100 atoms): 61 s on 16 vCPUs (AMD EPYC)."]}